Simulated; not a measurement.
{"series": "A molecule breaks one of a surface atom's bonds (the etchant: NH₃; the proton's relay: none; the surface: Si(111), with one X on each top Si atom; the site: 1; the bond: to X; the atom's end groups: X; the atom's bonds to the solid: 3)", "what_changes": "the halogen X", "about": "These values are gathered from the members' own records, and the series may have further members that aren't given here. A pair of members is compared in the methods that have both. The methods disagree on it if two put it in opposite orders, each by more than any stated margin, and it's otherwise too close to tell if one is within that margin. Signs are counted likewise. A percentage is null where the mean size is within the margin. Agreement between methods doesn't show that they're right.", "quantities": [{"quantity": "the barrier from the lowest earlier minimum on the surface to the saddle, in eV", "methods_and_checks": [{"for": ["F"], "about": "Plane-wave PAW DFT on slabs in VASP 6.6.1, with no zero-point terms. A learned potential proposed the structures, r²SCAN+rVV10 converged them, and any other method is a single point on those. Where 17 saddles from the same search were set against experiments, mostly for small molecules on silicon and metals, r²SCAN+rVV10's energy from the gas was off by 0.38 eV on average (70% of their mean size), and too low in 16. Against seven measured activation energies of eliminations from silanes, halodisilanes and germanes in the gas, r²SCAN+rVV10 with zero-point terms was off by 0.18 eV on average (8%), and missed our mark on the changes between like reactions (0.28 eV off, or about 100% of their mean size). On those molecules ωB97M-V (7%) and CCSD(T) (5%) met our marks. The highest step of one atom's removal didn't predict the measured activation energies of eight whole etches of Si and SiO₂, and missed our mark. Three of those, all by halogens or their atoms, had a stage for which no path to a stable product was found, and the other five were off by 0.8 eV on average (about 80%). These checks, and any counts of repeated searches, are from calculations in our DFT code, another code. The quickest 26 of 28 steps that were searched afresh in both codes had the same sort of outcome, though in one a search found only a part of the path. Their r²SCAN+rVV10 barriers and other energies differed by a mean 0.018 eV (under 2%), and by at most 0.05 eV but for two reaction energies (0.13 and 0.28 eV), whose searches probably found different products. The other 2 weren't compared. RPBE has no dispersion term, so can put a state that dispersion binds, as it does a large adsorbed molecule, far too high. The methods' agreement is therefore also counted without it."}, {"for": ["Cl", "Br"], "about": "Plane-wave PAW DFT on slabs in VASP 6.6.1, with no zero-point terms. A learned potential proposed the structures, r²SCAN+rVV10 converged them, and any other method is a single point on those. Where 17 saddles from the same search were set against experiments, mostly for small molecules on silicon and metals, r²SCAN+rVV10's energy from the gas was off by 0.38 eV on average (70% of their mean size), and too low in 16. Against seven measured activation energies of eliminations from silanes, halodisilanes and germanes in the gas, r²SCAN+rVV10 with zero-point terms was off by 0.18 eV on average (8%), and missed our mark on the changes between like reactions (0.28 eV off, or about 100% of their mean size). On those molecules ωB97M-V (7%) and CCSD(T) (5%) met our marks. The highest step of one atom's removal didn't predict the measured activation energies of eight whole etches of Si and SiO₂, and missed our mark. Three of those, all by halogens or their atoms, had a stage for which no path to a stable product was found, and the other five were off by 0.8 eV on average (about 80%). These checks, and any counts of repeated searches, are from calculations in our DFT code, another code. The quickest 26 of 28 steps that were searched afresh in both codes had the same sort of outcome, though in one a search found only a part of the path. Their r²SCAN+rVV10 barriers and other energies differed by a mean 0.018 eV (under 2%), and by at most 0.05 eV but for two reaction energies (0.13 and 0.28 eV), whose searches probably found different products. The other 2 weren't compared. RPBE has no dispersion term, so can put a state that dispersion binds, as it does a large adsorbed molecule, far too high. The methods' agreement is therefore also counted without it. A value “on a cluster” is a hybrid's on the slab, corrected to the named method on a cluster that is cut from it, and so isn't independent of that hybrid's."}], "members": [{"member": "F", "note": "Its own record lists a doubt.", "r²SCAN+rVV10": 0.56, "HSE06-D3(BJ)": 0.54, "rev-vdW-DF2": 0.53, "RPBE": 0.55}, {"member": "Cl", "r²SCAN+rVV10": 0.93, "CCSD(T) on a cluster": 1.1, "HSE06-D3(BJ)": 0.96, "rev-vdW-DF2": 0.89, "RPBE": 1.54, "ωB97M-V on a cluster": 1.05}, {"member": "Br", "r²SCAN+rVV10": 1.49, "CCSD(T) on a cluster": 1.55, "HSE06-D3(BJ)": 1.45, "rev-vdW-DF2": 1.4, "RPBE": 2.12, "ωB97M-V on a cluster": 1.47}], "agreement": {"margin": 0.03, "all methods but RPBE and CCSD(T) on a cluster and ωB97M-V on a cluster": {"on_each_member's_sign": {"agree": 3, "disagree": 0}, "on_each_pair's_order": {"agree": 3, "disagree": 0}}, "all methods": {"on_each_member's_sign": {"agree": 3, "disagree": 0}, "on_each_pair's_order": {"agree": 3, "disagree": 0}}, "HSE06-D3(BJ) against r²SCAN+rVV10": {"on_each_member's_sign": {"agree": 3, "disagree": 0}, "on_each_pair's_order": {"agree": 3, "disagree": 0}, "mean_difference": -0.01, "mean_absolute_difference_as_percent_of_the_mean_size": 3.0, "mean_absolute_difference_in_changes_between_members_as_percent_of_their_mean_size": 7.5}, "rev-vdW-DF2 against r²SCAN+rVV10": {"on_each_member's_sign": {"agree": 3, "disagree": 0}, "on_each_pair's_order": {"agree": 3, "disagree": 0}, "mean_difference": -0.0533, "mean_absolute_difference_as_percent_of_the_mean_size": 5.4, "mean_absolute_difference_in_changes_between_members_as_percent_of_their_mean_size": 6.5}, "RPBE against r²SCAN+rVV10": {"on_each_member's_sign": {"agree": 3, "disagree": 0}, "on_each_pair's_order": {"agree": 3, "disagree": 0}, "mean_difference": 0.41, "mean_absolute_difference_as_percent_of_the_mean_size": 41.9, "mean_absolute_difference_in_changes_between_members_as_percent_of_their_mean_size": 68.8}, "CCSD(T) on a cluster against r²SCAN+rVV10": {"on_each_member's_sign": {"agree": 2, "disagree": 0}, "on_each_pair's_order": {"agree": 1, "disagree": 0}, "mean_difference": 0.115, "mean_absolute_difference_as_percent_of_the_mean_size": 9.5, "mean_absolute_difference_in_changes_between_members_as_percent_of_their_mean_size": 19.6}, "ωB97M-V on a cluster against r²SCAN+rVV10": {"on_each_member's_sign": {"agree": 2, "disagree": 0}, "on_each_pair's_order": {"agree": 1, "disagree": 0}, "mean_difference": 0.05, "mean_absolute_difference_as_percent_of_the_mean_size": 5.8, "mean_absolute_difference_in_changes_between_members_as_percent_of_their_mean_size": 25.0}}}, {"quantity": "the largest rise on the whole way from the reactants to the products, any desorption included, in eV", "methods_and_checks": [{"for": ["F"], "about": "Plane-wave PAW DFT on slabs in VASP 6.6.1, with no zero-point terms. A learned potential proposed the structures, r²SCAN+rVV10 converged them, and any other method is a single point on those. Where 17 saddles from the same search were set against experiments, mostly for small molecules on silicon and metals, r²SCAN+rVV10's energy from the gas was off by 0.38 eV on average (70% of their mean size), and too low in 16. Against seven measured activation energies of eliminations from silanes, halodisilanes and germanes in the gas, r²SCAN+rVV10 with zero-point terms was off by 0.18 eV on average (8%), and missed our mark on the changes between like reactions (0.28 eV off, or about 100% of their mean size). On those molecules ωB97M-V (7%) and CCSD(T) (5%) met our marks. The highest step of one atom's removal didn't predict the measured activation energies of eight whole etches of Si and SiO₂, and missed our mark. Three of those, all by halogens or their atoms, had a stage for which no path to a stable product was found, and the other five were off by 0.8 eV on average (about 80%). These checks, and any counts of repeated searches, are from calculations in our DFT code, another code. The quickest 26 of 28 steps that were searched afresh in both codes had the same sort of outcome, though in one a search found only a part of the path. Their r²SCAN+rVV10 barriers and other energies differed by a mean 0.018 eV (under 2%), and by at most 0.05 eV but for two reaction energies (0.13 and 0.28 eV), whose searches probably found different products. The other 2 weren't compared. RPBE has no dispersion term, so can put a state that dispersion binds, as it does a large adsorbed molecule, far too high. The methods' agreement is therefore also counted without it."}, {"for": ["Cl", "Br"], "about": "Plane-wave PAW DFT on slabs in VASP 6.6.1, with no zero-point terms. A learned potential proposed the structures, r²SCAN+rVV10 converged them, and any other method is a single point on those. Where 17 saddles from the same search were set against experiments, mostly for small molecules on silicon and metals, r²SCAN+rVV10's energy from the gas was off by 0.38 eV on average (70% of their mean size), and too low in 16. Against seven measured activation energies of eliminations from silanes, halodisilanes and germanes in the gas, r²SCAN+rVV10 with zero-point terms was off by 0.18 eV on average (8%), and missed our mark on the changes between like reactions (0.28 eV off, or about 100% of their mean size). On those molecules ωB97M-V (7%) and CCSD(T) (5%) met our marks. The highest step of one atom's removal didn't predict the measured activation energies of eight whole etches of Si and SiO₂, and missed our mark. Three of those, all by halogens or their atoms, had a stage for which no path to a stable product was found, and the other five were off by 0.8 eV on average (about 80%). These checks, and any counts of repeated searches, are from calculations in our DFT code, another code. The quickest 26 of 28 steps that were searched afresh in both codes had the same sort of outcome, though in one a search found only a part of the path. Their r²SCAN+rVV10 barriers and other energies differed by a mean 0.018 eV (under 2%), and by at most 0.05 eV but for two reaction energies (0.13 and 0.28 eV), whose searches probably found different products. The other 2 weren't compared. RPBE has no dispersion term, so can put a state that dispersion binds, as it does a large adsorbed molecule, far too high. The methods' agreement is therefore also counted without it. A value “on a cluster” is a hybrid's on the slab, corrected to the named method on a cluster that is cut from it, and so isn't independent of that hybrid's."}], "members": [{"member": "F", "note": "Its own record lists a doubt.", "r²SCAN+rVV10": 0.93, "HSE06-D3(BJ)": 0.75, "rev-vdW-DF2": 0.87, "RPBE": 0.78}, {"member": "Cl", "r²SCAN+rVV10": 0.93, "CCSD(T) on a cluster": 1.1, "HSE06-D3(BJ)": 0.96, "rev-vdW-DF2": 0.89, "RPBE": 1.58, "ωB97M-V on a cluster": 1.05}, {"member": "Br", "r²SCAN+rVV10": 1.49, "CCSD(T) on a cluster": 1.55, "HSE06-D3(BJ)": 1.45, "rev-vdW-DF2": 1.4, "RPBE": 2.16, "ωB97M-V on a cluster": 1.47}], "agreement": {"margin": 0.03, "all methods but RPBE and CCSD(T) on a cluster and ωB97M-V on a cluster": {"on_each_member's_sign": {"agree": 3, "disagree": 0}, "on_each_pair's_order": {"agree": 2, "disagree": 0, "too_close_to_tell": 1}}, "all methods": {"on_each_member's_sign": {"agree": 3, "disagree": 0}, "on_each_pair's_order": {"agree": 2, "disagree": 0, "too_close_to_tell": 1}}, "HSE06-D3(BJ) against r²SCAN+rVV10": {"on_each_member's_sign": {"agree": 3, "disagree": 0}, "on_each_pair's_order": {"agree": 2, "disagree": 0, "too_close_to_tell": 1}, "mean_difference": -0.0633, "mean_absolute_difference_as_percent_of_the_mean_size": 7.5, "mean_absolute_difference_in_changes_between_members_as_percent_of_their_mean_size": 37.5}, "rev-vdW-DF2 against r²SCAN+rVV10": {"on_each_member's_sign": {"agree": 3, "disagree": 0}, "on_each_pair's_order": {"agree": 2, "disagree": 0, "too_close_to_tell": 1}, "mean_difference": -0.0633, "mean_absolute_difference_as_percent_of_the_mean_size": 5.7, "mean_absolute_difference_in_changes_between_members_as_percent_of_their_mean_size": 8.9}, "RPBE against r²SCAN+rVV10": {"on_each_member's_sign": {"agree": 3, "disagree": 0}, "on_each_pair's_order": {"agree": 2, "disagree": 0, "too_close_to_tell": 1}, "mean_difference": 0.39, "mean_absolute_difference_as_percent_of_the_mean_size": 43.9, "mean_absolute_difference_in_changes_between_members_as_percent_of_their_mean_size": 146.4}, "CCSD(T) on a cluster against r²SCAN+rVV10": {"on_each_member's_sign": {"agree": 2, "disagree": 0}, "on_each_pair's_order": {"agree": 1, "disagree": 0}, "mean_difference": 0.115, "mean_absolute_difference_as_percent_of_the_mean_size": 9.5, "mean_absolute_difference_in_changes_between_members_as_percent_of_their_mean_size": 19.6}, "ωB97M-V on a cluster against r²SCAN+rVV10": {"on_each_member's_sign": {"agree": 2, "disagree": 0}, "on_each_pair's_order": {"agree": 1, "disagree": 0}, "mean_difference": 0.05, "mean_absolute_difference_as_percent_of_the_mean_size": 5.8, "mean_absolute_difference_in_changes_between_members_as_percent_of_their_mean_size": 25.0}}}, {"quantity": "the saddle's energy from the gas, in eV", "methods_and_checks": [{"for": ["F"], "about": "Plane-wave PAW DFT on slabs in VASP 6.6.1, with no zero-point terms. A learned potential proposed the structures, r²SCAN+rVV10 converged them, and any other method is a single point on those. Where 17 saddles from the same search were set against experiments, mostly for small molecules on silicon and metals, r²SCAN+rVV10's energy from the gas was off by 0.38 eV on average (70% of their mean size), and too low in 16. Against seven measured activation energies of eliminations from silanes, halodisilanes and germanes in the gas, r²SCAN+rVV10 with zero-point terms was off by 0.18 eV on average (8%), and missed our mark on the changes between like reactions (0.28 eV off, or about 100% of their mean size). On those molecules ωB97M-V (7%) and CCSD(T) (5%) met our marks. The highest step of one atom's removal didn't predict the measured activation energies of eight whole etches of Si and SiO₂, and missed our mark. Three of those, all by halogens or their atoms, had a stage for which no path to a stable product was found, and the other five were off by 0.8 eV on average (about 80%). These checks, and any counts of repeated searches, are from calculations in our DFT code, another code. The quickest 26 of 28 steps that were searched afresh in both codes had the same sort of outcome, though in one a search found only a part of the path. Their r²SCAN+rVV10 barriers and other energies differed by a mean 0.018 eV (under 2%), and by at most 0.05 eV but for two reaction energies (0.13 and 0.28 eV), whose searches probably found different products. The other 2 weren't compared. RPBE has no dispersion term, so can put a state that dispersion binds, as it does a large adsorbed molecule, far too high. The methods' agreement is therefore also counted without it."}, {"for": ["Cl", "Br"], "about": "Plane-wave PAW DFT on slabs in VASP 6.6.1, with no zero-point terms. A learned potential proposed the structures, r²SCAN+rVV10 converged them, and any other method is a single point on those. Where 17 saddles from the same search were set against experiments, mostly for small molecules on silicon and metals, r²SCAN+rVV10's energy from the gas was off by 0.38 eV on average (70% of their mean size), and too low in 16. Against seven measured activation energies of eliminations from silanes, halodisilanes and germanes in the gas, r²SCAN+rVV10 with zero-point terms was off by 0.18 eV on average (8%), and missed our mark on the changes between like reactions (0.28 eV off, or about 100% of their mean size). On those molecules ωB97M-V (7%) and CCSD(T) (5%) met our marks. The highest step of one atom's removal didn't predict the measured activation energies of eight whole etches of Si and SiO₂, and missed our mark. Three of those, all by halogens or their atoms, had a stage for which no path to a stable product was found, and the other five were off by 0.8 eV on average (about 80%). These checks, and any counts of repeated searches, are from calculations in our DFT code, another code. The quickest 26 of 28 steps that were searched afresh in both codes had the same sort of outcome, though in one a search found only a part of the path. Their r²SCAN+rVV10 barriers and other energies differed by a mean 0.018 eV (under 2%), and by at most 0.05 eV but for two reaction energies (0.13 and 0.28 eV), whose searches probably found different products. The other 2 weren't compared. RPBE has no dispersion term, so can put a state that dispersion binds, as it does a large adsorbed molecule, far too high. The methods' agreement is therefore also counted without it. A value “on a cluster” is a hybrid's on the slab, corrected to the named method on a cluster that is cut from it, and so isn't independent of that hybrid's."}], "members": [{"member": "F", "note": "Its own record lists a doubt.", "r²SCAN+rVV10": 0.16, "HSE06-D3(BJ)": 0.21, "rev-vdW-DF2": 0.12, "RPBE": 0.78}, {"member": "Cl", "r²SCAN+rVV10": 0.8, "CCSD(T) on a cluster": 0.98, "HSE06-D3(BJ)": 0.84, "rev-vdW-DF2": 0.77, "RPBE": 1.58, "ωB97M-V on a cluster": 0.94}, {"member": "Br", "r²SCAN+rVV10": 1.33, "CCSD(T) on a cluster": 1.41, "HSE06-D3(BJ)": 1.3, "rev-vdW-DF2": 1.25, "RPBE": 2.16, "ωB97M-V on a cluster": 1.32}], "agreement": {"margin": 0.03, "all methods but RPBE and CCSD(T) on a cluster and ωB97M-V on a cluster": {"on_each_member's_sign": {"agree": 3, "disagree": 0}, "on_each_pair's_order": {"agree": 3, "disagree": 0}}, "all methods": {"on_each_member's_sign": {"agree": 3, "disagree": 0}, "on_each_pair's_order": {"agree": 3, "disagree": 0}}, "HSE06-D3(BJ) against r²SCAN+rVV10": {"on_each_member's_sign": {"agree": 3, "disagree": 0}, "on_each_pair's_order": {"agree": 3, "disagree": 0}, "mean_difference": 0.02, "mean_absolute_difference_as_percent_of_the_mean_size": 5.2, "mean_absolute_difference_in_changes_between_members_as_percent_of_their_mean_size": 6.8}, "rev-vdW-DF2 against r²SCAN+rVV10": {"on_each_member's_sign": {"agree": 3, "disagree": 0}, "on_each_pair's_order": {"agree": 3, "disagree": 0}, "mean_difference": -0.05, "mean_absolute_difference_as_percent_of_the_mean_size": 6.6, "mean_absolute_difference_in_changes_between_members_as_percent_of_their_mean_size": 4.3}, "RPBE against r²SCAN+rVV10": {"on_each_member's_sign": {"agree": 3, "disagree": 0}, "on_each_pair's_order": {"agree": 3, "disagree": 0}, "mean_difference": 0.743, "mean_absolute_difference_as_percent_of_the_mean_size": 97.4, "mean_absolute_difference_in_changes_between_members_as_percent_of_their_mean_size": 17.9}, "CCSD(T) on a cluster against r²SCAN+rVV10": {"on_each_member's_sign": {"agree": 2, "disagree": 0}, "on_each_pair's_order": {"agree": 1, "disagree": 0}, "mean_difference": 0.13, "mean_absolute_difference_as_percent_of_the_mean_size": 12.2, "mean_absolute_difference_in_changes_between_members_as_percent_of_their_mean_size": 18.9}, "ωB97M-V on a cluster against r²SCAN+rVV10": {"on_each_member's_sign": {"agree": 2, "disagree": 0}, "on_each_pair's_order": {"agree": 1, "disagree": 0}, "mean_difference": 0.065, "mean_absolute_difference_as_percent_of_the_mean_size": 7.0, "mean_absolute_difference_in_changes_between_members_as_percent_of_their_mean_size": 28.3}}}, {"quantity": "the adsorption energy, in eV", "methods_and_checks": [{"for": ["F"], "about": "Plane-wave PAW DFT on slabs in VASP 6.6.1, with no zero-point terms. A learned potential proposed the structures, r²SCAN+rVV10 converged them, and any other method is a single point on those. Where 17 saddles from the same search were set against experiments, mostly for small molecules on silicon and metals, r²SCAN+rVV10's energy from the gas was off by 0.38 eV on average (70% of their mean size), and too low in 16. Against seven measured activation energies of eliminations from silanes, halodisilanes and germanes in the gas, r²SCAN+rVV10 with zero-point terms was off by 0.18 eV on average (8%), and missed our mark on the changes between like reactions (0.28 eV off, or about 100% of their mean size). On those molecules ωB97M-V (7%) and CCSD(T) (5%) met our marks. The highest step of one atom's removal didn't predict the measured activation energies of eight whole etches of Si and SiO₂, and missed our mark. Three of those, all by halogens or their atoms, had a stage for which no path to a stable product was found, and the other five were off by 0.8 eV on average (about 80%). These checks, and any counts of repeated searches, are from calculations in our DFT code, another code. The quickest 26 of 28 steps that were searched afresh in both codes had the same sort of outcome, though in one a search found only a part of the path. Their r²SCAN+rVV10 barriers and other energies differed by a mean 0.018 eV (under 2%), and by at most 0.05 eV but for two reaction energies (0.13 and 0.28 eV), whose searches probably found different products. The other 2 weren't compared. RPBE has no dispersion term, so can put a state that dispersion binds, as it does a large adsorbed molecule, far too high. The methods' agreement is therefore also counted without it."}, {"for": ["Cl", "Br"], "about": "Plane-wave PAW DFT on slabs in VASP 6.6.1, with no zero-point terms. A learned potential proposed the structures, r²SCAN+rVV10 converged them, and any other method is a single point on those. Where 17 saddles from the same search were set against experiments, mostly for small molecules on silicon and metals, r²SCAN+rVV10's energy from the gas was off by 0.38 eV on average (70% of their mean size), and too low in 16. Against seven measured activation energies of eliminations from silanes, halodisilanes and germanes in the gas, r²SCAN+rVV10 with zero-point terms was off by 0.18 eV on average (8%), and missed our mark on the changes between like reactions (0.28 eV off, or about 100% of their mean size). On those molecules ωB97M-V (7%) and CCSD(T) (5%) met our marks. The highest step of one atom's removal didn't predict the measured activation energies of eight whole etches of Si and SiO₂, and missed our mark. Three of those, all by halogens or their atoms, had a stage for which no path to a stable product was found, and the other five were off by 0.8 eV on average (about 80%). These checks, and any counts of repeated searches, are from calculations in our DFT code, another code. The quickest 26 of 28 steps that were searched afresh in both codes had the same sort of outcome, though in one a search found only a part of the path. Their r²SCAN+rVV10 barriers and other energies differed by a mean 0.018 eV (under 2%), and by at most 0.05 eV but for two reaction energies (0.13 and 0.28 eV), whose searches probably found different products. The other 2 weren't compared. RPBE has no dispersion term, so can put a state that dispersion binds, as it does a large adsorbed molecule, far too high. The methods' agreement is therefore also counted without it. A value “on a cluster” is a hybrid's on the slab, corrected to the named method on a cluster that is cut from it, and so isn't independent of that hybrid's."}], "members": [{"member": "F", "note": "Its own record lists a doubt.", "r²SCAN+rVV10": -0.39, "HSE06-D3(BJ)": -0.33, "rev-vdW-DF2": -0.4, "RPBE": 0.24}, {"member": "Cl", "r²SCAN+rVV10": -0.13, "CCSD(T) on a cluster": -0.12, "HSE06-D3(BJ)": -0.12, "rev-vdW-DF2": -0.12, "RPBE": 0.04, "ωB97M-V on a cluster": -0.12}, {"member": "Br", "r²SCAN+rVV10": -0.15, "CCSD(T) on a cluster": -0.15, "HSE06-D3(BJ)": -0.15, "rev-vdW-DF2": -0.15, "RPBE": 0.03, "ωB97M-V on a cluster": -0.15}], "agreement": {"margin": 0.03, "all methods but RPBE and CCSD(T) on a cluster and ωB97M-V on a cluster": {"on_each_member's_sign": {"agree": 3, "disagree": 0}, "on_each_pair's_order": {"agree": 2, "disagree": 0, "too_close_to_tell": 1}}, "all methods": {"on_each_member's_sign": {"agree": 0, "disagree": 2, "too_close_to_tell": 1}, "on_each_pair's_order": {"agree": 0, "disagree": 2, "too_close_to_tell": 1}}, "HSE06-D3(BJ) against r²SCAN+rVV10": {"on_each_member's_sign": {"agree": 3, "disagree": 0}, "on_each_pair's_order": {"agree": 2, "disagree": 0, "too_close_to_tell": 1}, "mean_difference": 0.0233, "mean_absolute_difference_as_percent_of_the_mean_size": 10.4, "mean_absolute_difference_in_changes_between_members_as_percent_of_their_mean_size": 23.1}, "rev-vdW-DF2 against r²SCAN+rVV10": {"on_each_member's_sign": {"agree": 3, "disagree": 0}, "on_each_pair's_order": {"agree": 2, "disagree": 0, "too_close_to_tell": 1}, "mean_difference": 0.0, "mean_absolute_difference_as_percent_of_the_mean_size": 3.0, "mean_absolute_difference_in_changes_between_members_as_percent_of_their_mean_size": 7.7}, "RPBE against r²SCAN+rVV10": {"on_each_member's_sign": {"agree": 0, "disagree": 2, "too_close_to_tell": 1}, "on_each_pair's_order": {"agree": 0, "disagree": 2, "too_close_to_tell": 1}, "mean_difference": 0.327, "mean_absolute_difference_as_percent_of_the_mean_size": 146.3, "mean_absolute_difference_in_changes_between_members_as_percent_of_their_mean_size": 176.9}, "CCSD(T) on a cluster against r²SCAN+rVV10": {"on_each_member's_sign": {"agree": 2, "disagree": 0}, "on_each_pair's_order": {"agree": 0, "disagree": 0, "too_close_to_tell": 1}, "mean_difference": 0.005, "mean_absolute_difference_as_percent_of_the_mean_size": 3.6, "mean_absolute_difference_in_changes_between_members_as_percent_of_their_mean_size": null}, "ωB97M-V on a cluster against r²SCAN+rVV10": {"on_each_member's_sign": {"agree": 2, "disagree": 0}, "on_each_pair's_order": {"agree": 0, "disagree": 0, "too_close_to_tell": 1}, "mean_difference": 0.005, "mean_absolute_difference_as_percent_of_the_mean_size": 3.6, "mean_absolute_difference_in_changes_between_members_as_percent_of_their_mean_size": null}}}, {"quantity": "the reaction energy, in eV", "methods_and_checks": [{"for": ["F"], "about": "Plane-wave PAW DFT on slabs in VASP 6.6.1, with no zero-point terms. A learned potential proposed the structures, r²SCAN+rVV10 converged them, and any other method is a single point on those. Where 17 saddles from the same search were set against experiments, mostly for small molecules on silicon and metals, r²SCAN+rVV10's energy from the gas was off by 0.38 eV on average (70% of their mean size), and too low in 16. Against seven measured activation energies of eliminations from silanes, halodisilanes and germanes in the gas, r²SCAN+rVV10 with zero-point terms was off by 0.18 eV on average (8%), and missed our mark on the changes between like reactions (0.28 eV off, or about 100% of their mean size). On those molecules ωB97M-V (7%) and CCSD(T) (5%) met our marks. The highest step of one atom's removal didn't predict the measured activation energies of eight whole etches of Si and SiO₂, and missed our mark. Three of those, all by halogens or their atoms, had a stage for which no path to a stable product was found, and the other five were off by 0.8 eV on average (about 80%). These checks, and any counts of repeated searches, are from calculations in our DFT code, another code. The quickest 26 of 28 steps that were searched afresh in both codes had the same sort of outcome, though in one a search found only a part of the path. Their r²SCAN+rVV10 barriers and other energies differed by a mean 0.018 eV (under 2%), and by at most 0.05 eV but for two reaction energies (0.13 and 0.28 eV), whose searches probably found different products. The other 2 weren't compared. RPBE has no dispersion term, so can put a state that dispersion binds, as it does a large adsorbed molecule, far too high. The methods' agreement is therefore also counted without it."}, {"for": ["Cl", "Br"], "about": "Plane-wave PAW DFT on slabs in VASP 6.6.1, with no zero-point terms. A learned potential proposed the structures, r²SCAN+rVV10 converged them, and any other method is a single point on those. Where 17 saddles from the same search were set against experiments, mostly for small molecules on silicon and metals, r²SCAN+rVV10's energy from the gas was off by 0.38 eV on average (70% of their mean size), and too low in 16. Against seven measured activation energies of eliminations from silanes, halodisilanes and germanes in the gas, r²SCAN+rVV10 with zero-point terms was off by 0.18 eV on average (8%), and missed our mark on the changes between like reactions (0.28 eV off, or about 100% of their mean size). On those molecules ωB97M-V (7%) and CCSD(T) (5%) met our marks. The highest step of one atom's removal didn't predict the measured activation energies of eight whole etches of Si and SiO₂, and missed our mark. Three of those, all by halogens or their atoms, had a stage for which no path to a stable product was found, and the other five were off by 0.8 eV on average (about 80%). These checks, and any counts of repeated searches, are from calculations in our DFT code, another code. The quickest 26 of 28 steps that were searched afresh in both codes had the same sort of outcome, though in one a search found only a part of the path. Their r²SCAN+rVV10 barriers and other energies differed by a mean 0.018 eV (under 2%), and by at most 0.05 eV but for two reaction energies (0.13 and 0.28 eV), whose searches probably found different products. The other 2 weren't compared. RPBE has no dispersion term, so can put a state that dispersion binds, as it does a large adsorbed molecule, far too high. The methods' agreement is therefore also counted without it. A value “on a cluster” is a hybrid's on the slab, corrected to the named method on a cluster that is cut from it, and so isn't independent of that hybrid's."}], "members": [{"member": "F", "note": "Its own record lists a doubt.", "r²SCAN+rVV10": 0.53, "HSE06-D3(BJ)": 0.42, "rev-vdW-DF2": 0.46, "RPBE": 0.62}, {"member": "Cl", "r²SCAN+rVV10": 0.39, "CCSD(T) on a cluster": 0.39, "HSE06-D3(BJ)": 0.43, "rev-vdW-DF2": 0.39, "RPBE": 0.38, "ωB97M-V on a cluster": 0.4}, {"member": "Br", "r²SCAN+rVV10": 0.38, "CCSD(T) on a cluster": 0.44, "HSE06-D3(BJ)": 0.5, "rev-vdW-DF2": 0.4, "RPBE": 0.28, "ωB97M-V on a cluster": 0.44}], "agreement": {"margin": 0.03, "all methods but RPBE and CCSD(T) on a cluster and ωB97M-V on a cluster": {"on_each_member's_sign": {"agree": 3, "disagree": 0}, "on_each_pair's_order": {"agree": 0, "disagree": 1, "too_close_to_tell": 2}}, "all methods": {"on_each_member's_sign": {"agree": 3, "disagree": 0}, "on_each_pair's_order": {"agree": 0, "disagree": 2, "too_close_to_tell": 1}}, "HSE06-D3(BJ) against r²SCAN+rVV10": {"on_each_member's_sign": {"agree": 3, "disagree": 0}, "on_each_pair's_order": {"agree": 0, "disagree": 1, "too_close_to_tell": 2}, "mean_difference": 0.0167, "mean_absolute_difference_as_percent_of_the_mean_size": 20.8, "mean_absolute_difference_in_changes_between_members_as_percent_of_their_mean_size": 153.3}, "rev-vdW-DF2 against r²SCAN+rVV10": {"on_each_member's_sign": {"agree": 3, "disagree": 0}, "on_each_pair's_order": {"agree": 2, "disagree": 0, "too_close_to_tell": 1}, "mean_difference": -0.0167, "mean_absolute_difference_as_percent_of_the_mean_size": 6.9, "mean_absolute_difference_in_changes_between_members_as_percent_of_their_mean_size": 60.0}, "RPBE against r²SCAN+rVV10": {"on_each_member's_sign": {"agree": 3, "disagree": 0}, "on_each_pair's_order": {"agree": 2, "disagree": 0, "too_close_to_tell": 1}, "mean_difference": -0.00667, "mean_absolute_difference_as_percent_of_the_mean_size": 15.4, "mean_absolute_difference_in_changes_between_members_as_percent_of_their_mean_size": 126.7}, "CCSD(T) on a cluster against r²SCAN+rVV10": {"on_each_member's_sign": {"agree": 2, "disagree": 0}, "on_each_pair's_order": {"agree": 0, "disagree": 0, "too_close_to_tell": 1}, "mean_difference": 0.03, "mean_absolute_difference_as_percent_of_the_mean_size": 7.8, "mean_absolute_difference_in_changes_between_members_as_percent_of_their_mean_size": null}, "ωB97M-V on a cluster against r²SCAN+rVV10": {"on_each_member's_sign": {"agree": 2, "disagree": 0}, "on_each_pair's_order": {"agree": 0, "disagree": 0, "too_close_to_tell": 1}, "mean_difference": 0.035, "mean_absolute_difference_as_percent_of_the_mean_size": 9.1, "mean_absolute_difference_in_changes_between_members_as_percent_of_their_mean_size": null}}}]}